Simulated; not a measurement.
{"formula": "La8Co3", "space_group": "R-3", "property": "Bader charges", "method": {"name": "r²SCAN, with Bader's analysis of the density", "program": "our DFT code", "known_error": "In our tests on over 100 crystals, our DFT code's and VASP's mean charges of an element differed by 0.01 e in the median, and by about 0.3 e at most, in perchlorates, where our DFT code's match a calculation with all the electrons."}, "notes": ["Sites are numbered by element in the order of the structure's list, and are given only where an element's atoms differ by 0.05 e or more.", "A Bader charge is not an oxidation state: in a salt it's usually smaller, and in an alloy it also counts how the atoms share the space.", "Our own script averages the atoms' charges, and gives any maximum of the density on a bond between two like atoms of a non-metal or metalloid to those atoms.", "Electrons between the atoms, as in an electride, count as an atom's unless the density has a maximum there.", "The remaining notes are on the crystal's structure and ground state.", "r²SCAN puts the magnetic metals Cr, Fe and Co too low in energy beside many of their compounds, so one that has been made can seem unstable, most of all where that element is among its competing phases."], "caution": "The crystal's structure or ground state is in some doubt; see the notes after the results.", "values": {"mean_charges_e": {"La": 0.66, "Co": -1.75}, "charges_of_unlike_sites_e": {"La1": 0.87, "La2": 0.59}, "mean_basin_volumes_Å3": {"La": 32.0, "Co": 26.8}}, "structure": {"cell": {"a": 9.972, "c": 11.733}, "sites": [["La", "6c", 0, 0, 0.1767], ["La", "18f", 0.0374, 0.433, 0.2744], ["Co", "9d", 0.5, 0, 0.5]], "relaxed_in": "r²SCAN", "starting_structure": "a calculated one from the Alexandria database"}, "ground_state": {"method": "r²SCAN", "program": "our DFT code", "energy_above_hull_meV_per_atom": 94, "magnetic_order": "ferromagnetic", "kind_of_order_is_decided_in_this_method": false}, "notes_on_the_results": {"notes": ["The remaining notes are on the crystal's structure and ground state.", "The magnetic order is undecided, since the lowest states are too close to rank with confidence. DFT often gives a metal weak moments that the real one lacks, so this one's may not be real."]}, "run_times": {"this_property": ["Our DFT code, r²SCAN single point with Bader charges (11 atoms, 250 k-points, spin-polarised): 74 s on 16 vCPUs (AMD EPYC)."]}}